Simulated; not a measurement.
{"material": "amorphous Al₇₀Si₁₉B₁₁ oxynitride with 36% N", "family": "silicate glasses and oxynitrides", "design": {"base": "Al", "second": "B", "second_percent": 11, "third": "Si", "third_percent": 19, "fourth": null, "fourth_percent": 0, "nitrogen": 36}, "nominal_atomic_percent": {"Al": 29.77, "B": 4.68, "N": 20.69, "O": 36.79, "Si": 8.08}, "method": "One cell of this glass, which learned potentials quenched from the melt and DFT then relaxed. One cell's values scatter about the glass's. Springs kept the hot anions from pairing. So fast a quench leaves more disorder than a real glass has, and the composition may really crystallise or unmix. VASP then calculated the cells in r²SCAN+rVV10 at one k-point, without spin. A cell counts as relaxed if no force is over 0.15 eV/Å. A learned potential proposes how the ions follow a strain or a field, and directions in which it slides are pinned. That can leave one cell's modulus a fifth too high. The moduli are Voigt's averages, an upper bound. Neighbours are counted within 1.32 times the cation's usual distance to its three nearest anions, and their means are over the cations. The mean bond length averages each kind of bond's median. The formation energy is from the elements' crystals and molecules, whose runs had their own cutoff and k-meshes, with no correction. The electrons' responses are plain r²SCAN's. The spectrum is of independent electrons on a finer mesh, with the empty bands raised by HSE06's shift. Tauc's line is fitted where α is 30,000 to 200,000 per cm, and no gap is given where it ends well below the cells' lowest transitions. The index is at 633 nm, from ε∞ in a finite field, with that spectrum's dispersion.", "check_against_measurements": {"summary": "Against measurements on dense films and bulk glasses of oxides and oxynitrides, this method's mean error, and its root-mean-square error in a change, were: density 1% low and 5% (45 cases); Young's modulus 18% low and 21% (29 cases); index 1% high and 3% (34 cases); dielectric constant κ 3% low and 37% (76 cases); Tauc gap 13% low and 23% (31 cases, and 1 with no value). Over amorphous materials of all sorts, they were 1% high and 2% for 50 bond lengths, and 1% high and 13% for 53 coordination numbers. No formation energy or thermal conductivity was compared.", "properties": {"density": {"bar": "met", "least_change_taken_as_resolved": "12%"}, "Young's modulus": {"bar": "missed, with an error in a change of 21% (23% among films), against a bar of 11% and 64% for predicting no change", "least_change_taken_as_resolved": "26%"}, "refractive index": {"bar": "missed, with an error in a change of 4.1% among films, against a bar of 3.5% and 19% for predicting no change", "least_change_taken_as_resolved": "7%"}, "dielectric constant κ": {"bar": "missed, with an error in a change of 37% (45% among films), against a bar of 15% and 90% for predicting no change", "least_change_taken_as_resolved": "57%"}, "Tauc gap": {"bar": "missed, with an error in a change of 23%, against a bar of 9% and 39% for predicting no change", "least_change_taken_as_resolved": "26%"}, "mean bond length": {"bar": "missed, with an error in a change of 2.7% among films, against a bar of 2% and 22% for predicting no change", "least_change_taken_as_resolved": "4%"}, "mean coordination number": {"bar": "missed, with an error in a change of 13% (15% among films), against a bar of 10% and 69% for predicting no change", "least_change_taken_as_resolved": "17%"}}}, "caution": "Some of these results are doubtful; see the notes after them.", "atoms_in_the_cell": {"Al": 30, "B": 4, "N": 20, "O": 37, "Si": 8}, "density_g_per_cm3": 2.952, "youngs_modulus_gpa": 176.771, "mean_coordination": 4.024, "mean_bond_length_angstrom": 1.775, "formation_energy_ev_per_atom": -2.438, "static_dielectric_constant": 7.609, "refractive_index": 1.781, "tauc_gap_ev": 5.007, "bulk_modulus_gpa": 136.716, "shear_modulus_gpa": 68.809, "electronic_dielectric_constant": 3.107, "hse06_gap_between_levels_at_gamma_ev": 4.261, "failures": [], "structure_from_the_learned_potential": {"cubic_cell_side_angstrom": 10.32, "positions_angstrom": {"Al": [[9.11, 5.778, 5.288], [0.248, 2.297, 8.914], [0.616, 7.264, 0.823], [4.34, 0.02, 6.795], [4.447, 7.264, 0.906], [8.503, 7.81, 2.833], [0.419, 4.519, 2.924], [0.187, 9.134, 8.707], [3.568, 1.838, 9.888], [5.752, 8.711, 3.422], [7.409, 0.4, 1.765], [4.753, 3.978, 5.833], [2.5, 7.987, 6.491], [5.492, 1.662, 3.823], [1.995, 5.409, 5.371], [2.655, 4.023, 8.168], [8.154, 7.166, 8.347], [7.514, 3.203, 5.833], [2.703, 9.69, 10.111], [5.046, 8.057, 8.688], [1.833, 0.982, 7.173], [3.353, 0.402, 2.624], [5.657, 3.551, 8.527], [2.822, 2.204, 5.03], [8.348, 5.396, 1.089], [10.054, 1.512, 4.584], [5.545, 7.096, 6.154], [8.086, 3.256, 3.001], [0.542, 6.295, 8.037], [6.338, 5.66, 3.842]], "B": [[4.113, 4.619, 10.312], [6.349, 5.793, 9.857], [9.243, 8.979, 5.02], [2.578, 5.602, 1.662]], "N": [[2.582, 7.076, 4.886], [3.113, 4.011, 4.979], [9.938, 9.926, 4.214], [6.63, 7.811, 7.53], [2.212, 4.486, 2.46], [7.794, 5.728, 9.554], [3.58, 5.706, 0.72], [0.029, 0.574, 7.979], [2.298, 9.275, 3.156], [4.466, 7.703, 2.638], [8.812, 1.913, 5.862], [3.238, 3.575, 9.849], [7.402, 0.403, 7.915], [3.692, 2.112, 3.363], [9.937, 2.755, 3.038], [9.143, 5.902, 7.227], [7.108, 3.825, 7.499], [8.608, 9.408, 6.216], [5.505, 4.695, 9.903], [7.869, 4.552, 4.457]], "O": [[3.478, 0.588, 0.871], [0.612, 2.323, 0.286], [4.292, 4.011, 7.487], [0.992, 0.687, 2.2], [0.362, 5.175, 4.644], [1.839, 5.368, 7.208], [1.146, 8.923, 10.228], [5.742, 9.738, 5.899], [8.957, 0.861, 1.237], [6.3, 7.475, 4.57], [3.793, 8.35, 9.974], [9.057, 8.353, 9.142], [9.074, 7.583, 4.563], [5.002, 10.319, 3.379], [5.066, 9.878, 8.421], [3.692, 1.59, 6.424], [9.96, 5.74, 1.803], [5.328, 1.908, 9.183], [7.468, 6.448, 2.336], [5.059, 4.537, 3.113], [2.713, 9.707, 6.574], [7.021, 1.746, 2.955], [5.858, 2.667, 5.249], [1.997, 6.892, 2.043], [0.656, 6.254, 9.736], [10.08, 8.376, 2.077], [1.573, 2.704, 7.797], [1.306, 1.499, 5.392], [6.489, 0.104, 0.317], [2.664, 0.647, 8.865], [9.499, 3.621, 8.777], [1.026, 7.949, 7.522], [4.114, 7.511, 7.214], [5.856, 7.11, 10.09], [7.879, 3.814, 1.413], [7.337, 9.162, 2.674], [5.531, 5.478, 5.554]], "Si": [[2.905, 7.713, 3.334], [10.225, 1.761, 1.594], [3.572, 3.875, 3.276], [8.381, 4.608, 8.253], [0.652, 9.569, 2.921], [8.889, 0.669, 7.017], [6.246, 0.536, 9.132], [7.039, 9.354, 6.866]]}}, "structure_relaxed_by_dft": {"cubic_cell_side_angstrom": 10.312, "positions_angstrom": {"Al": [[9.102, 5.777, 5.286], [0.256, 2.287, 8.902], [0.624, 7.273, 0.829], [4.333, 0.018, 6.79], [4.436, 7.267, 0.904], [8.5, 7.801, 2.829], [0.415, 4.527, 2.933], [0.178, 9.129, 8.704], [3.561, 1.832, 9.874], [5.754, 8.707, 3.42], [7.411, 0.396, 1.769], [4.762, 3.972, 5.839], [2.492, 7.979, 6.491], [5.489, 1.654, 3.822], [1.995, 5.4, 5.369], [2.651, 4.014, 8.157], [8.147, 7.16, 8.352], [7.513, 3.203, 5.825], [2.695, 9.688, 10.103], [5.041, 8.046, 8.683], [1.832, 0.976, 7.156], [3.343, 0.403, 2.618], [5.649, 3.544, 8.532], [2.831, 2.197, 5.023], [8.348, 5.392, 1.089], [10.052, 1.513, 4.576], [5.533, 7.089, 6.145], [8.08, 3.251, 2.996], [0.542, 6.287, 8.035], [6.337, 5.661, 3.83]], "B": [[4.109, 4.616, 10.308], [6.346, 5.779, 9.861], [9.232, 8.981, 5.012], [2.574, 5.602, 1.657]], "N": [[2.579, 7.069, 4.888], [3.122, 4.007, 4.978], [9.919, 9.929, 4.2], [6.622, 7.795, 7.524], [2.213, 4.509, 2.483], [7.792, 5.718, 9.554], [3.57, 5.708, 0.712], [0.03, 0.572, 7.971], [2.296, 9.269, 3.16], [4.465, 7.694, 2.644], [8.811, 1.918, 5.855], [3.233, 3.575, 9.839], [7.391, 0.406, 7.905], [3.697, 2.114, 3.352], [9.937, 2.758, 3.037], [9.134, 5.896, 7.23], [7.092, 3.83, 7.489], [8.595, 9.408, 6.208], [5.515, 4.673, 9.923], [7.87, 4.545, 4.448]], "O": [[3.476, 0.589, 0.865], [0.623, 2.319, 0.282], [4.291, 4.009, 7.488], [1.011, 0.698, 2.205], [0.362, 5.169, 4.652], [1.839, 5.363, 7.207], [1.14, 8.92, 10.221], [5.728, 9.724, 5.889], [8.962, 0.855, 1.245], [6.306, 7.471, 4.565], [3.786, 8.352, 9.964], [9.029, 8.368, 9.136], [9.072, 7.573, 4.558], [4.997, 10.309, 3.37], [5.069, 9.861, 8.407], [3.695, 1.589, 6.421], [9.953, 5.742, 1.811], [5.315, 1.9, 9.173], [7.457, 6.435, 2.332], [5.063, 4.54, 3.093], [2.704, 9.699, 6.564], [7.017, 1.745, 2.95], [5.858, 2.662, 5.246], [1.996, 6.905, 2.036], [0.629, 6.258, 9.736], [10.068, 8.379, 2.069], [1.573, 2.697, 7.777], [1.313, 1.494, 5.379], [6.486, 0.103, 0.322], [2.661, 0.642, 8.849], [9.479, 3.593, 8.766], [1.014, 7.945, 7.52], [4.104, 7.5, 7.214], [5.842, 7.097, 10.076], [7.893, 3.801, 1.402], [7.337, 9.152, 2.669], [5.522, 5.475, 5.537]], "Si": [[2.903, 7.706, 3.335], [10.228, 1.766, 1.595], [3.578, 3.878, 3.275], [8.372, 4.597, 8.247], [0.652, 9.567, 2.919], [8.879, 0.675, 7.011], [6.238, 0.533, 9.127], [7.028, 9.34, 6.858]]}}, "notes_on_the_results": {"known_limit": "Over the 6 cells of amorphous Al₇₀Si₁₉B₁₁ oxynitride with 36% N, 3 of the 29 B atoms have only two neighbours. The learned potential's fast quench often leaves such atoms, so boron's coordination here, and the properties that depend on it, needn't be a real glass's."}, "run_times": ["melt and quench on the learned potential PET-MAD-S 1.6 (with VASP's single points, to correct its pressure), 6 runs (99 to 101 atoms): 7,974 to 8,262 s each on 4 vCPUs (AMD EPYC).", "r²SCAN+rVV10 relaxation in VASP, 6 runs (99 to 101 atoms): 213 to 530 s each on 16 vCPUs (AMD EPYC, Intel Xeon).", "r²SCAN response to a field in VASP, 4 runs (99 to 101 atoms): 694 to 1,740 s each on 16 vCPUs (AMD EPYC, Intel Xeon).", "r²SCAN+rVV10 force constants in VASP, 4 runs (99 to 101 atoms): 460 to 544 s each on 16 vCPUs (AMD EPYC).", "r²SCAN+rVV10 elastic constants in VASP, 6 runs (99 to 101 atoms): 556 to 1,551 s each on 16 vCPUs (AMD EPYC).", "HSE06 levels in VASP, 4 runs (99 to 101 atoms): 102 to 287 s each on 16 vCPUs (AMD EPYC).", "r²SCAN optical spectrum in VASP, 4 runs (99 to 101 atoms): 373 to 823 s each on 16 vCPUs (AMD EPYC)."]}